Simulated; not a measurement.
{"material": "amorphous Zn₁O₀.₇₃N₀.₁₈ on monolayer WS₂", "family": "amorphous insulators on monolayer channels", "design": {"channel": "WS2", "host": "Zn", "guest": null, "share": 0.3, "nitrogen": 0.2}, "what": "one periodic stack of amorphous Zn₁O₀.₇₃N₀.₁₈ and monolayer WS₂, with two interfaces", "formula": "W12Zn84H8N16O64S24", "method": "A stack is periodic, with one perfect trigonal prismatic sheet of 12 formula units between the two faces of a film of the insulator. The film was melted and quenched alone by the learned potential PET-MAD, with every mass set to 25 u, and four hydrogens on each face, which extra anions balance (two H₂O in an oxide). Restraints kept it within 21 Å, the anions apart, and each hydrogen on an anion near its face. That potential, with D3's dispersion, laid the sheet on the film and set the stack's height. Then r²SCAN+rVV10 relaxed its atoms for up to about eight steps at Γ, and r²SCAN at one other k-point lined up the sheet and the film's middle by the potentials at their atoms. The insulator's edges are medians over 5 cells of the glass alone, which PET-MAD quenched and r²SCAN relaxed. They are from PBE0 with 1/ε∞ of exact exchange, in one snapshot of PET-MAD's zero-point and 300 K vibrations. The sheet is cut from the 2H crystal, as r²SCAN+rVV10 relaxes that. Its edges are the free sheet's in HSE06, each moved as spin–orbit coupling moves r²SCAN's. The code is our DFT code, but for the crystal, the spin–orbit shifts and the glass's ε∞, which are VASP's.", "check_against_measurements": {"summary": "This method failed its check, against 20 barriers for holes by photoemission on MoS₂ and WS₂ of one or more layers. A change of insulator was 1.31 eV off (root mean square), where 0.5 was allowed and predicting no change gives 1.28. The values were 1.0 eV off, and the worst, one each of TiO₂ and ZnO, 2.5 eV. Three changes of channel on silica were 0.95 eV off, against 0.57. Six conduction edges by internal photoemission were from 0.4 eV too low to 1.4 eV too high. These figures are from before hydrogen was tethered to the anions in the melt. The channel's gap, which the barrier for electrons subtracts, is unchecked, as are the density, the permittivity and the bonds.", "properties": {}}, "caveats": ["The barriers rest on the dipoles of the film's faces, which the potential and the assumed amount of hydrogen set, and the standard errors leave that out. The potential feels no long-range field, and nothing keeps a film unpolarised. So a stack's barriers are for the film's middle, between faces whose own can differ by 2 eV. An insulator that is grown on a sheet may meet it quite differently, and its screening of the sheet's gap isn't included.", "A stack has a gap if r²SCAN gives it over 0.3 eV at its one k-point. The others are averaged in, and the mean is unsound if they are the majority.", "By our own rule, a cell is partly crystallised if its cations' strongest Bragg peak is over half a perfect crystal's. Glassy ones have 0.15 to 0.4 of it, and some lie between.", "The hybrid's gaps of these glasses can miss those of real films by about 2 eV either way. Silica's is 9.9 eV against a measured 8.9 (Afanas'ev and Stesmans, 2000).", "The quick quench leaves defects in some films, such as molecules of water, or silicon with under four anions."], "this_stack": {"electron_barrier_ev": -0.273, "hole_barrier_ev": 0.343, "r2scan_gap_at_one_k_point_ev": 1.191}, "mean_of_all_stacks": {"electron_barrier_ev": 0.245, "hole_barrier_ev": -0.177, "percent_with_a_gap": 100.0}, "partly_crystallised": false, "strongest_bragg_peak_of_the_cations": 0.193, "closest_pair_across_without_hydrogen": {"atoms": "S–O", "angstrom": 2.69}, "hydrogens_on_no_anion": 0, "oxygens_with_two_or_more_hydrogens": 0, "quench_ps": 16.5, "structure_from_learned_potential": {"lattice_angstrom": [[10.97, 0.0, 0.0], [-5.485, 9.5, 0.0], [0.0, 0.0, 27.122]], "sites_fractional": [["W", 0.187, 0.6762, 0.048], ["S", 0.8525, 0.3424, 0.9918], ["S", 0.8509, 0.3456, 0.1081], ["W", 0.3532, 0.0095, 0.049], ["S", 0.0198, 0.6744, 0.99], ["S", 0.0221, 0.678, 0.1051], ["W", 0.1874, 0.1769, 0.0495], ["S", 0.853, 0.8429, 0.9906], ["S", 0.8576, 0.8439, 0.1049], ["W", 0.3547, 0.5104, 0.0498], ["S", 0.0206, 0.1787, 0.9917], ["S", 0.0195, 0.177, 0.1065], ["W", 0.5213, 0.8436, 0.0493], ["S", 0.1877, 0.5085, 0.9919], ["S", 0.1879, 0.5124, 0.1061], ["W", 0.5196, 0.343, 0.0493], ["S", 0.1877, 0.0099, 0.9914], ["S", 0.1858, 0.0084, 0.1062], ["W", 0.6876, 0.6767, 0.049], ["S", 0.3543, 0.345, 0.9922], ["S", 0.3528, 0.3426, 0.1074], ["W", 0.8539, 0.0102, 0.0487], ["S", 0.5206, 0.6768, 0.9919], ["S", 0.5223, 0.6778, 0.1071], ["W", 0.6861, 0.1763, 0.0496], ["S", 0.3549, 0.8441, 0.9917], ["S", 0.3527, 0.8423, 0.1062], ["W", 0.8531, 0.5099, 0.0486], ["S", 0.5186, 0.1762, 0.9911], ["S", 0.5181, 0.1753, 0.1069], ["W", 0.0212, 0.8425, 0.0476], ["S", 0.6864, 0.5096, 0.9911], ["S", 0.6866, 0.5098, 0.1067], ["W", 0.0195, 0.3444, 0.0497], ["S", 0.6867, 0.0104, 0.9914], ["S", 0.6884, 0.009, 0.1067], ["N", 0.0572, 0.423, 0.6362], ["Zn", 0.2447, 0.8961, 0.8162], ["Zn", 0.0331, 0.9483, 0.3375], ["Zn", 0.9658, 0.0265, 0.5856], ["Zn", 0.7712, 0.5106, 0.417], ["O", 0.4059, 0.0255, 0.7741], ["Zn", 0.3211, 0.0661, 0.3348], ["Zn", 0.9204, 0.8166, 0.7928], ["O", 0.4869, 0.7654, 0.2454], ["O", 0.9103, 0.9172, 0.4703], ["O", 0.274, 0.1426, 0.4672], ["Zn", 0.0466, 0.1885, 0.3713], ["N", 0.6057, 0.5414, 0.2701], ["N", 0.1909, 0.5223, 0.5059], ["O", 0.6759, 0.0413, 0.493], ["Zn", 0.3338, 0.3564, 0.345], ["Zn", 0.164, 0.6593, 0.4623], ["Zn", 0.1455, 0.7251, 0.3518], ["Zn", 0.6413, 0.2122, 0.4941], ["Zn", 0.377, 0.1395, 0.8988], ["O", 0.1739, 0.6945, 0.8082], ["Zn", 0.2231, 0.0414, 0.2349], ["N", 0.5287, 0.8034, 0.3947], ["Zn", 0.6517, 0.8397, 0.7377], ["O", 0.5364, 0.235, 0.5496], ["O", 0.1948, 0.1538, 0.3457], ["N", 0.3155, 0.5041, 0.3171], ["O", 0.4053, 0.148, 0.268], ["Zn", 0.7906, 0.2971, 0.7518], ["O", 0.5041, 0.8146, 0.7783], ["N", 0.5807, 0.6075, 0.8453], ["Zn", 0.4034, 0.4324, 0.8539], ["Zn", 0.8626, 0.5112, 0.5078], ["N", 0.8366, 0.6231, 0.7742], ["O", 0.4522, 0.1582, 0.6571], ["Zn", 0.5861, 0.1363, 0.2635], ["Zn", 0.7124, 0.7223, 0.6331], ["O", 0.1642, 0.071, 0.5681], ["Zn", 0.2899, 0.8402, 0.5475], ["N", 0.7824, 0.6042, 0.5402], ["O", 0.965, 0.1498, 0.5313], ["O", 0.4837, 0.3003, 0.8597], ["Zn", 0.2799, 0.975, 0.4392], ["Zn", 0.6084, 0.4498, 0.5642], ["O", 0.8815, 0.9953, 0.3501], ["Zn", 0.8017, 0.4238, 0.1895], ["Zn", 0.6083, 0.8832, 0.5501], ["O", 0.8424, 0.5329, 0.8755], ["Zn", 0.6188, 0.2416, 0.3744], ["Zn", 0.7891, 0.9599, 0.866], ["Zn", 0.0271, 0.2172, 0.2136], ["O", 0.2838, 0.535, 0.7277], ["Zn", 0.0896, 0.0616, 0.4983], ["Zn", 0.3152, 0.7263, 0.754], ["O", 0.8508, 0.9086, 0.7469], ["Zn", 0.5368, 0.1153, 0.6035], ["Zn", 0.5581, 0.6346, 0.4349], ["N", 0.4958, 0.38, 0.7467], ["Zn", 0.6317, 0.5416, 0.7847], ["Zn", 0.2577, 0.1302, 0.6363], ["O", 0.7337, 0.1649, 0.6199], ["O", 0.9675, 0.3945, 0.7899], ["Zn", 0.125, 0.8008, 0.6589], ["O", 0.2244, 0.8571, 0.2142], ["O", 0.8122, 0.405, 0.3678], ["Zn", 0.7672, 0.7607, 0.5158], ["O", 0.1269, 0.7212, 0.5867], ["Zn", 0.352, 0.4052, 0.7204], ["Zn", 0.9348, 0.9451, 0.2263], ["O", 0.3177, 0.8748, 0.3175], ["Zn", 0.5231, 0.3455, 0.2736], ["O", 0.032, 0.4649, 0.8976], ["O", 0.0509, 0.5938, 0.2951], ["O", 0.1119, 0.1052, 0.2046], ["O", 0.4358, 0.0746, 0.3914], ["N", 0.7316, 0.668, 0.398], ["O", 0.3884, 0.4509, 0.4239], ["Zn", 0.369, 0.8401, 0.2525], ["Zn", 0.5318, 0.7547, 0.8454], ["Zn", 0.1428, 0.4675, 0.2883], ["Zn", 0.8699, 0.4156, 0.2995], ["O", 0.952, 0.1305, 0.8385], ["Zn", 0.8231, 0.1119, 0.3068], ["Zn", 0.1838, 0.5781, 0.6755], ["O", 0.9411, 0.0727, 0.6517], ["O", 0.767, 0.8654, 0.5756], ["O", 0.218, 0.175, 0.8977], ["O", 0.8435, 0.0744, 0.239], ["Zn", 0.4792, 0.227, 0.786], ["N", 0.2861, 0.7836, 0.6868], ["O", 0.9622, 0.6203, 0.451], ["Zn", 0.6854, 0.3656, 0.8574], ["O", 0.2761, 0.3118, 0.6547], ["Zn", 0.3993, 0.471, 0.6161], ["Zn", 0.9313, 0.6844, 0.587], ["O", 0.317, 0.9511, 0.8839], ["O", 0.5418, 0.0079, 0.2097], ["Zn", 0.0036, 0.3144, 0.8564], ["Zn", 0.4688, 0.6024, 0.2724], ["Zn", 0.9588, 0.5676, 0.8071], ["Zn", 0.3494, 0.2131, 0.5354], ["N", 0.9047, 0.7356, 0.6527], ["O", 0.889, 0.616, 0.201], ["Zn", 0.0215, 0.3413, 0.5038], ["Zn", 0.3612, 0.6377, 0.3685], ["O", 0.66, 0.2359, 0.8067], ["Zn", 0.9108, 0.1073, 0.7667], ["O", 0.3636, 0.6209, 0.5988], ["O", 0.8431, 0.333, 0.5188], ["O", 0.9781, 0.3044, 0.3224], ["O", 0.5114, 0.3484, 0.3527], ["O", 0.4731, 0.9186, 0.5839], ["N", 0.1672, 0.9901, 0.688], ["Zn", 0.738, 0.6453, 0.2215], ["O", 0.2271, 0.427, 0.8411], ["O", 0.6237, 0.8274, 0.6667], ["Zn", 0.2108, 0.4183, 0.445], ["Zn", 0.9363, 0.7813, 0.4277], ["Zn", 0.8628, 0.0796, 0.4631], ["O", 0.7614, 0.8152, 0.1983], ["Zn", 0.4349, 0.2977, 0.4302], ["Zn", 0.4896, 0.9371, 0.3589], ["Zn", 0.1478, 0.4074, 0.7746], ["Zn", 0.76, 0.6529, 0.8742], ["O", 0.5601, 0.7257, 0.4991], ["O", 0.4168, 0.4128, 0.5457], ["Zn", 0.7502, 0.0378, 0.6669], ["Zn", 0.0821, 0.2709, 0.6642], ["O", 0.8855, 0.8576, 0.8665], ["N", 0.0099, 0.2631, 0.431], ["Zn", 0.5668, 0.3556, 0.6825], ["O", 0.6275, 0.962, 0.8602], ["Zn", 0.1533, 0.5426, 0.5782], ["Zn", 0.4346, 0.7891, 0.6426], ["O", 0.1205, 0.9737, 0.8032], ["Zn", 0.0365, 0.7181, 0.2476], ["Zn", 0.1658, 0.0919, 0.7453], ["O", 0.1682, 0.5859, 0.3945], ["O", 0.5903, 0.5117, 0.6347], ["Zn", 0.6542, 0.5644, 0.3382], ["Zn", 0.3828, 0.5671, 0.5265], ["Zn", 0.8443, 0.6031, 0.7054], ["Zn", 0.7181, 0.8444, 0.3775], ["O", 0.7462, 0.0994, 0.7359], ["Zn", 0.6587, 0.9078, 0.2152], ["Zn", 0.3521, 0.9929, 0.7045], ["Zn", 0.5851, 0.0264, 0.7988], ["O", 0.3786, 0.727, 0.8921], ["O", 0.1025, 0.2288, 0.7396], ["Zn", 0.8662, 0.355, 0.6469], ["O", 0.0384, 0.8867, 0.2723], ["Zn", 0.0647, 0.0418, 0.8598], ["O", 0.7255, 0.3305, 0.2494], ["O", 0.7659, 0.395, 0.6942], ["O", 0.6226, 0.3309, 0.4456], ["O", 0.1069, 0.8658, 0.3864], ["Zn", 0.9789, 0.3964, 0.39], ["Zn", 0.9595, 0.9189, 0.6852], ["N", 0.1135, 0.417, 0.2168], ["Zn", 0.8065, 0.1635, 0.5575], ["Zn", 0.2067, 0.5928, 0.8628], ["N", 0.315, 0.8504, 0.4784], ["O", 0.6465, 0.1027, 0.3261], ["Zn", 0.4925, 0.8664, 0.4592], ["H", 0.2067, 0.4611, 0.1985], ["H", 0.5255, 0.0453, 0.1798], ["H", 0.0594, 0.4567, 0.1992], ["H", 0.2335, 0.8441, 0.1794], ["H", 0.369, 0.9046, 0.8935], ["H", 0.9573, 0.4911, 0.8954], ["H", 0.3981, 0.694, 0.9223], ["H", 0.1892, 0.1991, 0.9279]]}, "structure_after_r2scan": {"lattice_angstrom": [[10.97, 0.0, 0.0], [-5.485, 9.5, 0.0], [0.0, 0.0, 27.122]], "sites_fractional": [["W", 0.2222, 0.6769, 0.0449], ["S", 0.8859, 0.3413, 0.9888], ["S", 0.8872, 0.3434, 0.1045], ["W", 0.3876, 0.0093, 0.0461], ["S", 0.0544, 0.6752, 0.9871], ["S", 0.0567, 0.6766, 0.1032], ["W", 0.2208, 0.177, 0.0465], ["S", 0.8884, 0.8426, 0.988], ["S", 0.8924, 0.8432, 0.1034], ["W", 0.3891, 0.5096, 0.0461], ["S", 0.0535, 0.1763, 0.9887], ["S", 0.0538, 0.1772, 0.104], ["W", 0.5551, 0.843, 0.0462], ["S", 0.2208, 0.5073, 0.9883], ["S", 0.2224, 0.5111, 0.1031], ["W", 0.5539, 0.3432, 0.0462], ["S", 0.2222, 0.0118, 0.9883], ["S", 0.2207, 0.0094, 0.104], ["W", 0.723, 0.6771, 0.0466], ["S", 0.3876, 0.3426, 0.9884], ["S", 0.3876, 0.3431, 0.1045], ["W", 0.8884, 0.0089, 0.0464], ["S", 0.5568, 0.677, 0.9886], ["S", 0.5552, 0.6761, 0.1042], ["W", 0.721, 0.1757, 0.0465], ["S", 0.3899, 0.8452, 0.988], ["S", 0.387, 0.8419, 0.1037], ["W", 0.8882, 0.5097, 0.0459], ["S", 0.5545, 0.1764, 0.9881], ["S", 0.5539, 0.1764, 0.1038], ["W", 0.0558, 0.8424, 0.0453], ["S", 0.7208, 0.5097, 0.9884], ["S", 0.7208, 0.5085, 0.104], ["W", 0.0533, 0.3426, 0.0462], ["S", 0.7222, 0.0094, 0.9883], ["S", 0.7219, 0.0092, 0.1042], ["N", 0.0483, 0.4174, 0.6369], ["Zn", 0.2437, 0.8946, 0.8191], ["Zn", 0.0285, 0.9522, 0.3369], ["Zn", 0.9501, 0.0158, 0.5887], ["Zn", 0.7553, 0.515, 0.4199], ["O", 0.3983, 0.0267, 0.7749], ["Zn", 0.312, 0.0639, 0.336], ["Zn", 0.9176, 0.8151, 0.7942], ["O", 0.4949, 0.7762, 0.2464], ["O", 0.898, 0.9146, 0.4708], ["O", 0.2591, 0.1375, 0.4728], ["Zn", 0.05, 0.189, 0.3765], ["N", 0.6099, 0.5481, 0.264], ["N", 0.1806, 0.5249, 0.507], ["O", 0.6655, 0.0397, 0.494], ["Zn", 0.3378, 0.3643, 0.3506], ["Zn", 0.1545, 0.6646, 0.4635], ["Zn", 0.1351, 0.7229, 0.3541], ["Zn", 0.6318, 0.2124, 0.4953], ["Zn", 0.3542, 0.1432, 0.8897], ["O", 0.1751, 0.693, 0.8121], ["Zn", 0.2192, 0.0432, 0.2354], ["N", 0.5229, 0.8046, 0.3961], ["Zn", 0.6417, 0.8249, 0.7397], ["O", 0.5254, 0.2259, 0.5524], ["O", 0.1936, 0.1584, 0.3466], ["N", 0.3133, 0.5066, 0.3161], ["O", 0.3982, 0.1472, 0.2688], ["Zn", 0.7871, 0.2992, 0.7515], ["O", 0.4969, 0.8165, 0.7783], ["N", 0.5866, 0.6216, 0.8391], ["Zn", 0.413, 0.4486, 0.8461], ["Zn", 0.862, 0.5084, 0.5076], ["N", 0.8409, 0.6232, 0.7736], ["O", 0.4397, 0.1489, 0.6588], ["Zn", 0.5739, 0.1307, 0.2668], ["Zn", 0.6988, 0.7109, 0.6333], ["O", 0.1477, 0.0547, 0.5725], ["Zn", 0.2797, 0.8367, 0.5486], ["N", 0.7737, 0.5981, 0.5383], ["O", 0.9566, 0.1439, 0.5342], ["O", 0.4795, 0.3096, 0.8576], ["Zn", 0.2777, 0.9853, 0.441], ["Zn", 0.5999, 0.441, 0.5619], ["O", 0.8822, 0.0009, 0.3519], ["Zn", 0.7854, 0.4708, 0.215], ["Zn", 0.5942, 0.8721, 0.5516], ["O", 0.8391, 0.5346, 0.8766], ["Zn", 0.5915, 0.2543, 0.3814], ["Zn", 0.7678, 0.957, 0.868], ["Zn", 0.0395, 0.23, 0.2167], ["O", 0.2719, 0.5278, 0.7304], ["Zn", 0.0742, 0.0586, 0.5016], ["Zn", 0.3068, 0.7212, 0.7549], ["O", 0.8409, 0.902, 0.7493], ["Zn", 0.5263, 0.1047, 0.6063], ["Zn", 0.5518, 0.6427, 0.4325], ["N", 0.4912, 0.3833, 0.7449], ["Zn", 0.6366, 0.5461, 0.78], ["Zn", 0.2429, 0.1194, 0.6414], ["O", 0.7239, 0.1557, 0.6204], ["O", 0.9641, 0.3929, 0.7909], ["Zn", 0.1155, 0.7952, 0.6589], ["O", 0.2216, 0.8553, 0.216], ["O", 0.7935, 0.3944, 0.3761], ["Zn", 0.757, 0.7559, 0.5159], ["O", 0.1168, 0.7174, 0.5879], ["Zn", 0.3431, 0.4017, 0.7185], ["Zn", 0.9344, 0.9561, 0.2227], ["O", 0.3097, 0.8692, 0.3185], ["Zn", 0.5161, 0.3476, 0.2731], ["O", 0.0268, 0.4615, 0.8982], ["O", 0.0311, 0.5949, 0.2975], ["O", 0.1171, 0.1148, 0.2024], ["O", 0.4294, 0.0726, 0.3911], ["N", 0.7263, 0.6731, 0.3959], ["O", 0.3783, 0.4556, 0.4236], ["Zn", 0.3668, 0.8393, 0.2541], ["Zn", 0.5244, 0.7587, 0.8448], ["Zn", 0.1349, 0.4696, 0.2908], ["Zn", 0.8595, 0.4092, 0.3087], ["O", 0.9309, 0.1245, 0.8394], ["Zn", 0.8253, 0.1161, 0.3084], ["Zn", 0.1689, 0.5701, 0.678], ["O", 0.9298, 0.0663, 0.6546], ["O", 0.754, 0.8572, 0.5765], ["O", 0.1983, 0.1761, 0.8988], ["O", 0.8527, 0.0836, 0.2405], ["Zn", 0.476, 0.2296, 0.7833], ["N", 0.2766, 0.7753, 0.6877], ["O", 0.9547, 0.6237, 0.4503], ["Zn", 0.6809, 0.369, 0.8566], ["O", 0.2642, 0.3047, 0.6535], ["Zn", 0.3863, 0.4583, 0.6127], ["Zn", 0.9204, 0.6823, 0.5862], ["O", 0.337, 0.9648, 0.885], ["O", 0.543, 0.0174, 0.2085], ["Zn", 0.9748, 0.3062, 0.8562], ["Zn", 0.4664, 0.6043, 0.2712], ["Zn", 0.9607, 0.5693, 0.808], ["Zn", 0.332, 0.1876, 0.5441], ["N", 0.8915, 0.7317, 0.6518], ["O", 0.89, 0.65, 0.1971], ["Zn", 0.0218, 0.335, 0.5071], ["Zn", 0.3573, 0.6466, 0.3654], ["O", 0.6556, 0.2394, 0.8062], ["Zn", 0.9005, 0.1013, 0.7663], ["O", 0.3585, 0.6127, 0.5974], ["O", 0.8366, 0.3276, 0.5181], ["O", 0.9727, 0.3108, 0.326], ["O", 0.5184, 0.3661, 0.3464], ["O", 0.4613, 0.9091, 0.5854], ["N", 0.1543, 0.9782, 0.6925], ["Zn", 0.7242, 0.6753, 0.2154], ["O", 0.2206, 0.4087, 0.8449], ["O", 0.6125, 0.8163, 0.6686], ["Zn", 0.2005, 0.4399, 0.4413], ["Zn", 0.9305, 0.7859, 0.4271], ["Zn", 0.8512, 0.077, 0.4642], ["O", 0.7624, 0.8424, 0.1878], ["Zn", 0.4213, 0.33, 0.4605], ["Zn", 0.4867, 0.9409, 0.3601], ["Zn", 0.1425, 0.3959, 0.7779], ["Zn", 0.7561, 0.6531, 0.8721], ["O", 0.5519, 0.7213, 0.4991], ["O", 0.4072, 0.3994, 0.5359], ["Zn", 0.7368, 0.0276, 0.6685], ["Zn", 0.0709, 0.2647, 0.6653], ["O", 0.8701, 0.8591, 0.8695], ["N", 0.0029, 0.2593, 0.434], ["Zn", 0.5575, 0.3494, 0.6807], ["O", 0.6063, 0.9646, 0.8622], ["Zn", 0.1453, 0.5404, 0.5797], ["Zn", 0.4234, 0.7772, 0.6436], ["O", 0.1148, 0.9693, 0.8087], ["Zn", 0.0314, 0.7261, 0.2496], ["Zn", 0.1583, 0.0836, 0.7492], ["O", 0.1622, 0.5818, 0.396], ["O", 0.5757, 0.4987, 0.6308], ["Zn", 0.6572, 0.5759, 0.334], ["Zn", 0.3727, 0.5645, 0.5251], ["Zn", 0.8429, 0.599, 0.7042], ["Zn", 0.7143, 0.8529, 0.3777], ["O", 0.7373, 0.0989, 0.7367], ["Zn", 0.6623, 0.9285, 0.2151], ["Zn", 0.3405, 0.9819, 0.7061], ["Zn", 0.5799, 0.029, 0.7965], ["O", 0.3779, 0.6944, 0.8971], ["O", 0.0953, 0.2203, 0.7418], ["Zn", 0.8556, 0.3469, 0.6459], ["O", 0.0318, 0.8968, 0.2706], ["Zn", 0.0444, 0.0367, 0.8627], ["O", 0.7142, 0.3289, 0.2578], ["O", 0.7574, 0.3911, 0.6935], ["O", 0.6013, 0.3385, 0.4517], ["O", 0.1013, 0.8693, 0.3855], ["Zn", 0.9574, 0.3832, 0.3957], ["Zn", 0.9486, 0.9116, 0.6871], ["N", 0.0951, 0.4245, 0.2183], ["Zn", 0.7922, 0.1556, 0.5569], ["Zn", 0.2045, 0.5827, 0.8637], ["N", 0.3075, 0.8548, 0.4793], ["O", 0.6433, 0.0916, 0.3249], ["Zn", 0.4833, 0.8681, 0.4599], ["H", 0.1808, 0.4839, 0.1969], ["H", 0.537, 0.0645, 0.1793], ["H", 0.0182, 0.4411, 0.2045], ["H", 0.2232, 0.8396, 0.181], ["H", 0.4255, 0.9631, 0.8853], ["H", 0.9562, 0.4934, 0.8968], ["H", 0.3943, 0.6328, 0.9179], ["H", 0.2096, 0.2626, 0.8833]]}, "definitions": "The barrier for holes is the channel's valence edge less the insulator's, and that for electrons is the insulator's conduction edge less the channel's. By our own rule, the glass's valence edge passes over one filled level for every 20 anions, which in oxides usually puts it 0.2 to 0.7 eV under the highest, and with nitrogen can put it further. Its conduction edge passes over up to as many empty levels that are spread over fewer than ten atoms.", "run_times": ["r²SCAN and HSE06 on the channel in our DFT code, 2 runs (3 to 12 atoms): 22 to 28 s each on 16 vCPUs (AMD EPYC, Intel Xeon).", "melt, quench and vibrations of the glass with PET-MAD, 6 runs (147 atoms): 2,649 to 4,424 s each on 4 vCPUs (AMD EPYC).", "r²SCAN relaxation of the glass in our DFT code, with no result: 371 s on 16 vCPUs (AMD EPYC).", "r²SCAN relaxation of the glass in our DFT code, 5 runs (147 atoms): 238 to 810 s each on 16 vCPUs (AMD EPYC, Intel Xeon).", "levels of the glass in our DFT code, once with HSE06 and twice with dielectric-dependent PBE0, 5 runs (147 atoms): 733 to 990 s each on 16 vCPUs (AMD EPYC).", "melt and quench of the film with PET-MAD, 16 runs (172 atoms): 2,183 to 4,288 s each on 4 vCPUs (AMD EPYC).", "relaxation of the sheet on the film with PET-MAD and D3, 16 runs (208 atoms): 386 to 976 s each on 4 vCPUs (AMD EPYC, Intel Xeon).", "r²SCAN+rVV10 relaxation of the stack in our DFT code, 16 runs (208 atoms): 102 to 219 s each on 16 vCPUs (AMD EPYC, Intel Xeon)."]}